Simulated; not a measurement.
{"formula": "Sr3CaAu6Sn4", "space_group": "R-3m", "property": "optical response and colour of a metal", "method": {"name": "r²SCAN", "program": "dft", "known_error": "In our tests on 21 metals, its reflectance near 633 nm missed the measured one by 4 percentage points in the median, but by 19 to 28 in copper, TiN and AuAl₂, and in an earlier test by 38 in VN."}, "notes": ["The spectrum is that of independent particles, without local fields or spin–orbit coupling. The free electrons' damping isn't calculated, but taken as 0.1 eV. The transitions between bands are smeared by 0.1 eV, and their lifetimes, which would smooth peaks and dips, are left out.", "A reflectance is a flat surface's at normal incidence, and the colour is that of its mirror reflection in daylight. They and ε are means over polarisations. The film is free-standing and has that mean ε, and the sunlight is AM1.5G. The sphere is far smaller than the wavelength, and a value for a range is a mean over photon energy. The dip is the lowest clear local minimum from 390 to 750 nm, and its place is only rough.", "r²SCAN puts the filled d bands of Au too high, so any transitions from them begin too low, in a true metal by some tenths of an eV.", "The lowest plasmon is taken as the first energy at which ε₁ rises through zero with an ε₂ under 2, or under 5 if that zero is sharp. The strongest peak of energy loss can lie far higher. Over 8 eV ε₁ often grazes zero, so the plasmon can be many eV wide, and another zero could have counted. Its energy hasn't been tested against measurement."], "structure": {"cell": {"a": 4.891, "c": 49.95}, "sites": [["Sr", "3a", 0, 0, 0], ["Sr", "6c", 0, 0, 0.0792], ["Ca", "3b", 0, 0, 0.5], ["Au", "6c", 0, 0, 0.1439], ["Au", "6c", 0, 0, 0.2943], ["Au", "6c", 0, 0, 0.4382], ["Sn", "6c", 0, 0, 0.2047], ["Sn", "6c", 0, 0, 0.3771]], "relaxed_in": "r²SCAN", "starting_structure": "a calculated one, made by putting other elements into a structure from the Materials Project or the Crystallography Open Database and relaxing it with the learned potential PET-OMat"}, "values": {"unscreened_plasma_energy_of_free_electrons_eV": 3.35, "least_unscreened_plasma_energy_over_polarisations_eV": 2.51, "polarisation_of_plasmon_and_onset": "across c", "lowest_plasmon_eV": 11.61, "interband_onset_eV": null, "reflectance_percent": {"450 nm": 58, "550 nm": 58, "633 nm": 56, "650 nm": 55}, "permittivity_at_633_nm": {"ε1": -2.8, "ε2": 19}, "dip_in_reflectance": {"wavelength_nm": 500, "reflectance_percent": 54}, "interband_ε2": {"0.5 eV": 58, "0.75 eV": 48, "1 eV": 36, "1.25 eV": 30, "1.5 eV": 24, "2 eV": 19, "3 eV": 7.7, "5 eV": 6.5}, "plasmonic_quality_−ε1/ε2_at_633_nm": 0.15, "colour_CIELAB": {"L*": 80, "a*": 1, "b*": 0, "C*": 1}, "sunlight_absorbed_by_an_opaque_piece_percent": 40, "daylight_through_a_10_nm_film_percent": 27, "width_of_hyperbolic_range_eV": 0.0, "absorption_of_a_small_sphere_in_water_um2_per_um3": {"400 to 700 nm": 22, "700 to 1350 nm": 5.4}, "mean_interband_ε2_from_800_to_2500_nm": 38}, "ground_state": {"method": "r²SCAN", "program": "dft", "energy_above_hull_meV_per_atom": 34, "magnetic_order": "none"}, "notes_on_the_results": {"notes": ["The free electrons' plasma energy is 3.35 eV (3.7 across c and 2.5 along c). The plasmon is given for light polarised across c, where the crystal conducts best. With the transitions between bands, the lowest plasmon lies at 11.61 eV, where that polarisation's ε₁ rises through zero and ε₂, with the free electrons' part, is 0.92.", "For light polarised across c, the ε₂ of the transitions between bands is already over 1 at 0.3 eV, the lowest energy that is looked at, so no onset is given. A clear window, in which it stays under 1 just above the plasmon, is looked for only where the plasmon lies under 5 eV.", "At 633 nm, depending on the polarisation, it reflects 55% across c and 58% along c, a contrast of 3 points.", "The absorption of a small sphere of it in water has no strong, clear peak between 0.5 and 5 eV, but rises to 72 μm² per μm³ by 5 eV. The sphere's plasmon needs ε₁ near −3.5 and a small ε₂.", "From 3.62 eV to 5.02 eV, ε₁ is negative for one polarisation and positive for another, and that is the widest of several such stretches. But to count as hyperbolic it has to be larger in size than ε₂ in both, and no such range is 0.05 eV wide. Within that stretch it comes nearest at 4.09 eV, where ε is −2.0 + 6.3i across c and 1.7 + 5.2i along c."]}, "run_times": {"this_property": ["r²SCAN single point with independent-particle optics (14 atoms, 196 k-points, 222 bands, k·p interpolation between the k-points): 2.0 min on 4 vCPUs (AMD EPYC)."]}}